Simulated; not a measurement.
{"formula": "TlUCl6", "space_group": "C2/m", "property": "Bader charges", "method": {"name": "r²SCAN+U (U = 1 eV on uranium), with Bader's analysis of the density", "program": "our DFT code", "known_error": "In our tests on over 100 crystals, our DFT code's and VASP's mean charges of an element differed by 0.01 e in the median, and by about 0.3 e at most, in perchlorates, where our DFT code's match a calculation with all the electrons."}, "notes": ["A Bader charge is not an oxidation state: in a salt it's usually smaller, and in an alloy it also counts how the atoms share the space.", "Our own script averages the atoms' charges, and gives any maximum of the density on a bond between two like atoms of a non-metal or metalloid to those atoms.", "The values leave out spin–orbit coupling.", "The remaining notes are on the crystal's structure and ground state.", "The ground state's moments on uranium are the spins alone, without the orbital moments that spin–orbit coupling brings. The real moments on uranium, and their order, may be quite different, or they may vanish.", "In our tests on UO₂, CeO₂ and CeF₃, the gap in r²SCAN+U was about 1 to 3 eV too narrow (against the measured gaps in Chen and Kaltsoyannis, J. Phys. Chem. C 126, 11426, 2022; Lukens et al., Chemical Science, 2023; and Itoh et al., Journal of Luminescence, 2009).", "With spin–orbit coupling a gap in r²SCAN+U is usually too narrow, so it needn't be nearer the real one than the gap without.", "r²SCAN+U can choose the wrong magnetic order, or give one to a crystal that really has none."], "values": {"mean_charges_e": {"Tl": 0.84, "U": 2.53, "Cl": -0.56}, "mean_basin_volumes_Å3": {"Tl": 33.8, "U": 17.3, "Cl": 33.0}}, "structure": {"cell": {"a": 8.557, "b": 9.199, "c": 6.85, "beta": 109.67}, "sites": [["Tl", "2a", 0, 0, 0], ["U", "2d", 0, 0.5, 0.5], ["Cl", "4i", 0.208, 0, 0.5112], ["Cl", "8j", 0.0882, 0.3082, 0.7819]], "relaxed_in": "r²SCAN+U (U = 1 eV on uranium)", "starting_structure": "a calculated one from the Open Quantum Materials Database"}, "ground_state": {"method": "r²SCAN+U", "program": "our DFT code", "energy_above_hull_meV_per_atom": 0, "magnetic_order": "antiferromagnetic"}, "run_times": {"this_property": ["Our DFT code, r²SCAN+U single point with Bader charges (16 atoms, 80 k-points, spin-polarised): 44 s on 16 vCPUs (Intel Xeon)."]}}